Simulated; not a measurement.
{"formula": "C29H29NO8S2", "space_group": "P1", "property": "band gap under pressure", "method": {"name": "r²SCAN+rVV10, from cells of slightly less and more volume with the shape and atoms relaxed, at 0 K", "program": "dft", "known_error": "In our tests of r²SCAN on nine mostly stiff crystals without moments, the gap's dE/d ln V was on average 1.0 eV from the measured one and its dE/dP 7 meV per GPa, though a soft crystal's error per GPa can be many times that."}, "notes": ["Its molecules, chains or layers are only weakly bound to one another, so the modulus, and any slope per GPa, is rough.", "The remaining notes are on the crystal's structure and ground state.", "In a crystal of molecules, the gap in r²SCAN+rVV10 was typically 35 to 45% narrower than by G₀W₀ in our tests."], "caution": "Some of these results are doubtful; see the notes after them.", "structure": {"cell": {"a": 7.772, "b": 8.438, "c": 11.067, "alpha": 83.74, "beta": 78.53, "gamma": 71.53}, "sites": [["C", "1a", 0, 0, 0], ["C", "1a", 0.0012, 0.0932, 0.444], ["C", "1a", 0.0232, 0.5591, 0.5764], ["C", "1a", 0.0301, 0.6069, 0.691], ["C", "1a", 0.0832, 0.9672, 0.2352], ["C", "1a", 0.1067, 0.0911, 0.0268], ["C", "1a", 0.1276, 0.9501, 0.3631], ["C", "1a", 0.1396, 0.4046, 0.5353], ["C", "1a", 0.149, 0.073, 0.1445], ["C", "1a", 0.152, 0.5036, 0.7651], ["C", "1a", 0.1626, 0.5575, 0.8872], ["C", "1a", 0.2592, 0.2979, 0.6084], ["C", "1a", 0.2649, 0.3484, 0.7223], ["C", "1a", 0.3933, 0.8069, 0.6258], ["C", "1a", 0.4127, 0.8807, 0.7382], ["C", "1a", 0.5371, 0.7191, 0.1491], ["C", "1a", 0.5407, 0.4257, 0.1283], ["C", "1a", 0.534, 0.5566, 0.5202], ["C", "1a", 0.5851, 0.5687, 0.0746], ["C", "1a", 0.5873, 0.2828, 0.0629], ["C", "1a", 0.675, 0.5671, 0.9518], ["C", "1a", 0.6787, 0.2842, 0.9409], ["C", "1a", 0.6797, 0.2624, 0.4389], ["C", "1a", 0.6894, 0.4002, 0.5135], ["C", "1a", 0.7228, 0.4255, 0.8845], ["C", "1a", 0.7996, 0.092, 0.4667], ["C", "1a", 0.8044, 0.3645, 0.3867], ["C", "1a", 0.9353, 0.8919, 0.0867], ["C", "1a", 0.9761, 0.8776, 0.2048], ["H", "1a", 0.0442, 0.0793, 0.5343], ["H", "1a", 0.072, 0.5117, 0.962], ["H", "1a", 0.1191, 0.6933, 0.8895], ["H", "1a", 0.1135, 0.833, 0.4099], ["H", "1a", 0.1558, 0.1735, 0.956], ["H", "1a", 0.235, 0.141, 0.1663], ["H", "1a", 0.2695, 0.9482, 0.3589], ["H", "1a", 0.3022, 0.5082, 0.9076], ["H", "1a", 0.2573, 0.7916, 0.6324], ["H", "1a", 0.304, 0.999, 0.7548], ["H", "1a", 0.3524, 0.1801, 0.5741], ["H", "1a", 0.3629, 0.2676, 0.7772], ["H", "1a", 0.3992, 0.7978, 0.8201], ["H", "1a", 0.4169, 0.7242, 0.2203], ["H", "1a", 0.4222, 0.8808, 0.5412], ["H", "1a", 0.5125, 0.8342, 0.0912], ["H", "1a", 0.4671, 0.4278, 0.2223], ["H", "1a", 0.5457, 0.9035, 0.7258], ["H", "1a", 0.5537, 0.1721, 0.1053], ["H", "1a", 0.5528, 0.2775, 0.4066], ["H", "1a", 0.6498, 0.7126, 0.1972], ["H", "1a", 0.7059, 0.6789, 0.9085], ["H", "1a", 0.7586, 0.3637, 0.5922], ["H", "1a", 0.7776, 0.4554, 0.3107], ["H", "1a", 0.7923, 0.4249, 0.7894], ["H", "1a", 0.8541, 0.8213, 0.0622], ["H", "1a", 0.9276, 0.7927, 0.2736], ["H", "1a", 0.9326, 0.6438, 0.5187], ["H", "1a", 0.942, 0.7288, 0.7219], ["O", "1a", 0.0999, 0.5009, 0.3088], ["O", "1a", 0.3235, 0.2226, 0.3514], ["O", "1a", 0.4317, 0.604, 0.4451], ["O", "1a", 0.5287, 0.6425, 0.6162], ["O", "1a", 0.6471, 0.992, 0.9175], ["O", "1a", 0.7528, 0.9674, 0.4937], ["O", "1a", 0.7697, 0.1372, 0.7294], ["O", "1a", 0.9633, 0.0187, 0.8788], ["N", "1a", 0.9914, 0.2594, 0.384], ["S", "1a", 0.1499, 0.3497, 0.3844], ["S", "1a", 0.7515, 0.1015, 0.8601]], "relaxed_in": "r²SCAN+rVV10", "starting_structure": "a measured one from the Crystallography Open Database"}, "values": {"gap_slope_with_pressure_meV_per_GPa": -44.1, "gap_slope_with_log_volume_eV": 0.53, "least_direct_gap_slope_with_log_volume_eV": 0.53, "hydrostatic_bulk_modulus_GPa": 12.0}, "ground_state": {"method": "r²SCAN+rVV10", "program": "dft", "energy_above_hull_meV_per_atom": 226, "band_gap_eV": 4.02, "magnetic_order": "none"}, "notes_on_the_results": {"notes": ["With 2% less and more volume (steps of 0.02 in ln V), and the shape and atoms relaxed, the pressure changes by +0.26 and −0.22 GPa, which is a bulk modulus of 12.0 GPa. Each 1% of volume changes a by 0.34%, b by 0.28% and c by 0.35%, and the angles too.", "The r²SCAN+rVV10 gap changes by −11 meV when squeezed and by +10 meV when stretched, so dE/d ln V is 0.53 eV and dE/dP is −44.1 meV per GPa.", "The gap stays direct, so the least direct gap has nearly the same slope.", "A slope of under 1 eV in the volume is within the method's error, so even its sign is unsure.", "The remaining notes are on the crystal's structure and ground state.", "The crystal's relaxation moved far from the starting structure.", "Its volume ends 7% smaller than in the measured structure from which it began. The calculation leaves out thermal and zero-point expansion."]}, "run_times": {"this_property": ["r²SCAN+rVV10 relaxation in a fixed cell, 11 runs (69 atoms, 60 k-points): from 71 s (1 step) to 6.3 min (10 steps) on 16 vCPUs (Intel Xeon), summing to 45 min.", "r²SCAN+rVV10 single point with band energies, 3 runs (69 atoms, 18 k-points, bands at 37 k-points): 44 s to 2.0 min each on 16 vCPUs (Intel Xeon), summing to 3.6 min.", "Together these used 13 vCPU-hours."]}}